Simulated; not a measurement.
{"formula": "Ag5Bi", "space_group": "Cmmm", "property": "relaxed structure and formation energy", "method": {"name": "r²SCAN", "program": "our DFT code", "known_error": "On alloys and other crystals with few anions or none in our tests, it missed measured formation enthalpies by 0.05 eV per atom and volumes by 1.5% on average. Its competing phases and elements may have used any of our builds. Put on one zero, their energies agreed within 0.13 meV per atom in nine of ten, but about one magnetic run in fifty ended in another state."}, "notes": ["A learned potential took the relaxation's first steps, and DFT finished it. No distortion of lower symmetry was looked for, except any that an order of spins or orbitals brings, so the crystal may be unstable against one.", "The values with spin–orbit coupling rest on a further run, with no atom moved. All the others leave it out. In our tests on six compounds, our DFT code and VASP differed by 0.01 eV per atom on average in the coupling's effect on the formation energy.", "The hull is built from a list of measured and predicted phases of these elements, in the same method. Most of those were relaxed by a learned potential and then loosely by DFT, which in a few left the potential's cell as it was.", "In our tests the cohesive energies of 22 transition metals missed by 0.4 eV per atom on average, and a compound carries its elements' errors in proportion.", "Without spin–orbit coupling, which lowers free atoms of Tl, Pb, Bi and Po, the cohesive energy is too high.", "The states at the Fermi level are averaged over about 0.1 eV.", "A label such as Ag1 counts that element's sites, in the structure's order.", "The formation energy is relative to fcc Ag and rhombohedral Bi.", "Our list of phases has no other structure of this formula, so none was compared."], "values": {"formation_energy_eV_per_atom": 0.073, "energy_above_hull_meV_per_atom": 73, "cohesive_energy_eV_per_atom": 2.7, "band_gap_eV": 0.0, "states_at_fermi_level_per_eV_per_atom": 0.26, "unenhanced_sommerfeld_coefficient_mJ_per_K2_per_mol_of_atoms": 0.61, "density_g_per_cm3": 10.68, "volume_Å3_per_atom": 19.39, "magnetic_order": "none", "formation_energy_with_spin_orbit_eV_per_atom": 0.091, "band_gap_with_spin_orbit_eV": 0.0, "states_at_fermi_level_with_spin_orbit_per_eV_per_atom": 0.29, "dimensions_of_bonding": 3, "is_polar": false, "nearest_neighbours_Å": {"Ag–Ag": 2.88, "Ag–Bi": 3.0}, "neighbours": {"Ag1": "4 Bi at 3.00 Å and 8 Ag (4 at 3.09 and 4 at 3.10 Å) [cuboctahedron]", "Ag2": "10 Ag (4 at 2.88, 4 at 3.00 and 2 at 3.10 Å) and 2 Bi at 3.09 Å [cuboctahedron]", "Ag3": "10 Ag at 2.88 to 3.09 Å and 2 Bi at 3.09 Å [cuboctahedron]", "Bi": "12 Ag (4 at 3.00 and 8 at 3.09 Å) [cuboctahedron]"}, "lowest_mixture_of_other_formulas": [{"formula": "Ag", "share_of_atoms": 0.833}, {"formula": "Bi", "share_of_atoms": 0.167}], "energy_above_that_mixture_meV_per_atom": 73}, "structure": {"cell": {"a": 4.253, "b": 12.923, "c": 4.234}, "sites": [["Ag", "2a", 0, 0, 0], ["Ag", "4i", 0, 0.3254, 0], ["Ag", "4j", 0, 0.1737, 0.5], ["Bi", "2c", 0.5, 0, 0.5]], "relaxed_in": "r²SCAN", "before_relaxation": {"source": "a calculated one from the Alexandria database", "space_group": "Cmmm", "cell": {"a": 4.346, "b": 12.825, "c": 4.3}, "sites": [["Ag", "2a", 0, 0, 0], ["Ag", "4i", 0, 0.3262, 0], ["Ag", "4j", 0, 0.1726, 0.5], ["Bi", "2c", 0.5, 0, 0.5]]}}, "notes_on_the_results": {"notes": ["The relaxed crystal is itself among the listed phases, one from Alexandria.", "No lower state came from starting with parallel or opposed spins."]}, "run_times": {"relaxation_and_ground_state": ["The learned potential PET-MAD, first guess at the structure, which DFT may not use (6 atoms): 15 s on 4 vCPUs (AMD EPYC).", "Our DFT code, r²SCAN single point, 9 runs: from 4 s (6 atoms, 270 k-points, light settings) to 25 s (12 atoms, 144 k-points, spin-polarised, light settings) on 4 vCPUs (AMD EPYC), summing to 1.8 min.", "Our DFT code, r²SCAN single point, 2 runs (12 atoms, 144 k-points, spin-polarised, light settings): 11 to 13 s each on 16 vCPUs (AMD EPYC).", "Our DFT code, r²SCAN relaxation (6 atoms, 288 k-points, 7 steps): 21 s on 4 vCPUs (AMD EPYC).", "Our DFT code, r²SCAN relaxation (6 atoms, 756 k-points, 5 steps): 11 s on 16 vCPUs (AMD EPYC).", "Our DFT code, r²SCAN single point with band energies (6 atoms, 378 k-points, bands at 302 k-points): 7 s on 16 vCPUs (AMD EPYC).", "Our DFT code, r²SCAN single point with density of states (6 atoms, 192 k-points, 1,536-point k-mesh for the density of states): 16 s on 4 vCPUs (AMD EPYC).", "Our DFT code, r²SCAN+SOC single point with density of states (6 atoms, 192 k-points, 1,536-point k-mesh for the density of states): 20 s on 16 vCPUs (AMD EPYC).", "Together these used 27 vCPU-minutes."]}}